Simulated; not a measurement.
{"formula": "CrRh8Pt2", "space_group": "C2/m", "property": "Bader charges", "method": {"name": "r²SCAN, with Bader's analysis of the density", "program": "our DFT code", "known_error": "In our tests on over 100 crystals, our DFT code's and VASP's mean charges of an element differed by 0.01 e in the median, and by about 0.3 e at most, in perchlorates, where our DFT code's match a calculation with all the electrons."}, "notes": ["Sites are numbered by element in the order of the structure's list, and are given only where an element's atoms differ by 0.05 e or more.", "A Bader charge is not an oxidation state: in a salt it's usually smaller, and in an alloy it also counts how the atoms share the space.", "Our own script averages the atoms' charges, and gives any maximum of the density on a bond between two like atoms of a non-metal or metalloid to those atoms.", "Electrons between the atoms, as in an electride, count as an atom's unless the density has a maximum there.", "The values leave out spin–orbit coupling.", "The remaining notes are on the crystal's structure and ground state.", "r²SCAN puts the magnetic metals Cr, Fe and Co too low in energy beside many of their compounds, so one that has been made can seem unstable, most of all where that element is among its competing phases.", "r²SCAN can give a metal moments that are too large, or that the real one lacks, and can choose the wrong order."], "structure": {"cell": {"a": 13.783, "b": 3.814, "c": 6.043, "beta": 105.2}, "sites": [["Cr", "2a", 0, 0, 0], ["Rh", "4i", 0.088, 0, 0.4475], ["Rh", "4i", 0.1792, 0, 0.9108], ["Rh", "4i", 0.3679, 0, 0.8255], ["Rh", "4i", 0.4569, 0, 0.2683], ["Pt", "4i", 0.275, 0, 0.3626]], "relaxed_in": "r²SCAN", "starting_structure": "a calculated one from the Alexandria database"}, "values": {"mean_charges_e": {"Cr": 1.04, "Rh": -0.06, "Pt": -0.29}, "charges_of_unlike_sites_e": {"Rh1": -0.01, "Rh2": -0.02, "Rh3": -0.09, "Rh4": -0.12}, "mean_basin_volumes_Å3": {"Cr": 9.4, "Rh": 14.0, "Pt": 15.8}}, "ground_state": {"method": "r²SCAN", "program": "our DFT code", "energy_above_hull_meV_per_atom": 33, "magnetic_order": "ferrimagnetic"}, "run_times": {"this_property": ["Our DFT code, r²SCAN single point with Bader charges (11 atoms, 640 k-points, spin-polarised): 63 s on 16 vCPUs (Intel Xeon)."]}}